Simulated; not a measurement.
{"formula": "Ga8SbAs7", "space_group": "F-43m", "property": "refractive index and optical absorption", "method": {"name": "r²SCAN by independent particles, moved to HSE06's gap, without excitons, local fields, phonons or spin–orbit coupling", "program": "dft", "known_error": "In our tests on 54 crystals with direct gaps over 1.2 eV, it missed the refractive index measured below the gap by 3% on average, while Abbe numbers were about a quarter too high, and absorption near the edge was often only half the measured."}, "notes": ["The remaining notes are on the crystal's structure and ground state.", "With spin–orbit coupling a gap in r²SCAN is usually too narrow, so it needn't be nearer the real one than the gap without."], "caution": "Some of these results are doubtful; see the notes after them.", "values": {"refractive_index_at_long_wavelengths": 3.37, "electronic_permittivity": 11.3, "refractive_index_at_589_nm": 3.87, "abbe_number": null, "onset_of_direct_absorption_at_1_per_μm_eV": 0.98, "onset_above_band_gap_eV": 0.06, "onset_of_direct_absorption_at_10_per_μm_eV": 2.43, "direct_absorption_at_589_nm_per_μm": 5.2, "efficiency_of_an_ideal_solar_cell_0.5_μm_thick_by_direct_absorption_percent": 26.8}, "structure": {"cell": {"a": 11.455}, "sites": [["Ga", "16e", 0.1295, 0.1295, 0.1295], ["Ga", "16e", 0.6247, 0.6247, 0.6247], ["Sb", "4a", 0, 0, 0], ["As", "4b", 0.5, 0.5, 0.5], ["As", "24g", 0.0001, 0.25, 0.25]], "relaxed_in": "r²SCAN", "starting_structure": "an ordered model of a disordered alloy, made by putting other elements into a structure from the Materials Project or the Crystallography Open Database and relaxing it with the learned potential PET-OMat"}, "ground_state": {"method": "r²SCAN", "program": "dft", "energy_above_hull_meV_per_atom": 18, "magnetic_order": "none"}, "notes_on_the_results": {"notes": ["Every transition is moved up by 0.37 eV, which makes the least direct gap 0.91 eV, as in HSE06. That is also its band gap.", "The transition across r²SCAN's least direct gap, at Γ, is allowed: its Kane energy 2|p|²/m is 11.05 eV, as a mean over polarisations. That is summed over the 3 transitions within about 0.03 eV of the lowest.", "Up to 8 eV, the mean ε₂, smoothed, has a peak of 27 at 4.9 eV.", "Light of 589 nm lies above the direct gap, so the index there is the real part of a complex one, which we haven't tested and which can change fast with the wavelength. The index rises by 0.6996 from 656 to 486 nm, for an Abbe number of 4.1, which doesn't count, since the crystal absorbs at or near those wavelengths.", "Sunlight (AM1.5G) offers 52.1 mA/cm² above the band gap of 0.91 eV, of which a film 500 nm thick on a mirror, with no reflection at its front, absorbs 46.6. With only the radiative loss of a perfect absorber with that gap, a film's efficiency would be 26.8%.", "Spin–orbit coupling, which is left out, narrows the band gap by 0.14 eV, and may move the onsets by as much.", "The onsets share the error of HSE06's gap. In our tests on 27 semiconductors to which it gave under 1 eV, HSE06 missed the measured gap by 0.2 eV on average.", "The remaining notes are on the crystal's structure and ground state.", "Without spin–orbit coupling, a narrow gap in r²SCAN of a compound of Sb, Te, Hg or Tl can be too wide as well as too narrow."]}, "run_times": {"this_property": ["HSE06 single point (16 atoms, 4×4×4 k-mesh): 40 s on 16 vCPUs (AMD EPYC).", "r²SCAN single point with independent-particle optics, 2 runs (16 atoms, 5×5×5 k-mesh): 25 s (1 k-point for the optics, 24 empty bands) and 5.8 min (70 empty bands) on 4 vCPUs (AMD EPYC).", "Together these used 35 vCPU-minutes."]}}